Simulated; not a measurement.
{"formula": "FePS", "space_group": "P2_1/c", "property": "electric field gradients and quadrupole couplings", "method": {"name": "r²SCAN", "program": "dft", "known_error": "In our tests on 74 crystals, 83 quadrupole couplings of various elements lay typically 10% from the measured ones, and within 25% four times in five, though small ones can be far off."}, "notes": ["The gradients are for atoms at rest. Vzz is the tensor's principal value of largest size. A coupling is the size of eQVzz/h, for the isotope's tabulated quadrupole moment Q (Stone, IAEA, INDC(NDS)-0833, 2021)."], "caution": "The crystal's structure or ground state is in some doubt; see the notes after the results.", "values": {"sites": {"Fe": {"Vzz_1e21_V_per_m2": -6.47, "asymmetry": 0.24}, "P": {"Vzz_1e21_V_per_m2": 10.1, "asymmetry": 0.22}, "S": {"Vzz_1e21_V_per_m2": -6.25, "asymmetry": 0.59, "Vzz_axis": "at 35° to its shortest bond (to Fe)", "isotope": "33S", "quadrupole_coupling_size_MHz": 10.5, "highest_NQR_line_MHz": 5.54}}}, "structure": {"cell": {"a": 5.499, "b": 5.489, "c": 5.543, "beta": 111.1}, "sites": [["Fe", "4e", 0.2235, 0.0008, 0.2074], ["P", "4e", 0.3524, 0.6263, 0.1266], ["S", "4e", 0.1596, 0.1255, 0.8161]], "relaxed_in": "r²SCAN", "starting_structure": "a calculated one from the Materials Project"}, "ground_state": {"method": "r²SCAN", "program": "dft", "energy_above_hull_meV_per_atom": 37, "magnetic_order": "none"}, "notes_on_the_results": {"notes": ["By Löwdin's projections, S's p orbital along the axis of Vzz holds 1.54 electrons, and the two across it 1.39 each on average. These counts move charge from anions to cations, so they compare only between sites with like neighbours, and to about 0.03 electron. So small an imbalance says little about the gradient.", "The remaining notes are on the crystal's structure and ground state.", "The crystal lies 37 meV per atom above another structure of this formula, one from our own calculations in space group P2_1/c too but with its atoms arranged differently.", "At its size, the gap in r²SCAN is typically 20 to 40% too narrow, by our tests, and can be under half the real one."]}, "run_times": {"this_property": ["r²SCAN single point with electric field gradients (12 atoms, 240 k-points): 10 s on 4 vCPUs (AMD EPYC).", "r²SCAN single point (12 atoms, 240 k-points): 14 s on 4 vCPUs (AMD EPYC).", "Together these used 96 vCPU-seconds."]}}